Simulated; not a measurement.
{"material": "amorphous SiO₂/largely crystalline HfO₂ with an oxide layer of 75% Be and 25% Ca", "family": "dipole layers between amorphous silica and largely crystalline hafnia", "design": {"dopant": "Be", "codopant": "Ca", "share": 25}, "added_cations_1e14_per_cm2": {"Be": 5.44, "Ca": 1.81}, "method": "Learned potentials made this structure. NEP89 quenched the two films, and PET-MAD relaxed them, and then, with every mass set to 25 u, melted the middle of the stack at 5000 K, held it at 3200 K for 4.5 ps, cooled it to 1400 K in 9 ps and then to 100 K, and relaxed it. r²SCAN at 500 eV (PAW, Γ point, dipole correction) then relaxed it for up to 12 steps, towards 0.12 eV/Å. Atoms tagged 0 stayed where the potentials put them, and those tagged 2 moved as one body. The undoped stacks' and crystalline oxides' values were calculated beforehand in the DFT code, with the same PAW files. A threshold shift is the vacuum step of a blank, which is the same stack with a layer of HfO₂, less this stack's.", "check_against_measurements": "This method missed its check: for six elements, differences between mean shifts were 0.32 V off, where 0.25 was allowed and predicting no change gives 0.44. That supports a large change's direction, and not its size. The other quantities are unchecked. No measured shift was compared for Be. No measured shift was compared for Ca.", "limits": "There is no silicon channel, gate metal or fixed charge, and the layer was put at the interface by hand. The potentials have no explicit long-range electrostatics. PET-MAD's energies favour large dipoles more than r²SCAN's do, so it probably exaggerates differences between layers. The slab's free faces can set its gap. The melt's height is fixed by an assumed volume for each oxide, which the added thickness mostly repeats.", "note": "This is one small glass. Its step scatters from glass to glass by 0.6 to 1.2 V, depending on the layer, so only the mean of many is a prediction. A state's shares are as the DFT code divides it among the atoms, and another division would give other shares.", "zero_of_the_shifts": "The blank only adds HfO₂ to HfO₂, which should shift nothing, yet its vacuum step lies 0.26 ± 0.05 V from that of the stack with no layer, for an unknown cause. So the zero of these shifts is unsure by about that much, and those from the blank were mostly more negative than the measured ones. This layer's mean shift is negative from the blank and positive from the stack with no layer, so the calculation doesn't show which way it moves a threshold.", "threshold_shift_of_all_cells_V": {"mean": -0.222, "standard_error": 0.069, "cells": 128, "mean_from_the_stack_with_no_layer": 0.042}, "r2SCAN": {"vacuum_step_hafnia_less_silica_eV": -1.484, "slab_gap_eV": 4.21, "highest_filled_state_shares": {"Si": 0.0, "O": 0.95, "Hf": 0.05, "Ca": 0.0, "Be": 0.0}, "lowest_empty_state_shares": {"Si": 0.0, "O": 0.4, "Hf": 0.59, "Ca": 0.0, "Be": 0.01}, "threshold_shift_V": -0.918, "largest_force_left_eV_per_angstrom": 0.518, "dopants": {"Be": {"effective_coordination_number": 3.22, "oxygen_bond_angstrom": 1.58, "share_of_its_oxygens_on_Si": 0.56, "share_of_its_oxygens_on_Hf": 0.56}, "Ca": {"effective_coordination_number": 5.13, "oxygen_bond_angstrom": 2.388, "share_of_its_oxygens_on_Si": 0.91, "share_of_its_oxygens_on_Hf": 0.27}}, "Si_O_Si_bridges": 40, "oxygens_on_one_Si": 16, "O_O_bonds": 0}, "structure_from_the_learned_potentials": {"cell_angstrom": [10.5, 10.5, 28.0], "elements": "Si O O O O O Si Si Si O O Si O O O O Si O Si O O Si Si O O O Si O O Si O O Si Si O Si O Si O O Si Si Si O O O O O Si O O O O O O O O O Si O O O Si O Si O Si O O O Si O Hf Hf Hf O O O O O O O O O O O O Hf Hf Hf O O Hf Hf Hf O Hf Hf O Hf Hf O O O O O Hf O O O Hf Hf O Hf O O O Hf O Hf O O O O O O O O Hf O O O O O O Hf Hf Hf O Hf O O O O O Ca O O Be O O Be Be Be Ca Be O Be O O", "tags": "1110001011101001010110000001010001111000110010010101001010110110100101012222112221122111111211222121212111221111211122122111122222122121222111221111111111111111", "positions_angstrom": [[9.3, 4.495, 11.313], [9.042, 5.229, 9.921], [6.645, 1.442, 10.437], [1.648, 9.165, 5.704], [3.771, 7.743, 5.326], [7.476, 1.032, 5.967], [5.492, 6.157, 14.016], [8.667, 5.42, 8.38], [7.964, 3.373, 15.629], [10.346, 8.877, 11.858], [4.385, 2.781, 13.683], [5.131, 8.196, 6.113], [8.233, 7.998, 13.187], [7.151, 5.95, 8.26], [3.136, 3.356, 7.269], [9.296, 5.63, 12.457], [9.757, 3.975, 6.357], [8.335, 3.242, 11.587], [4.71, 3.02, 7.241], [4.358, 10.446, 17.142], [1.894, 4.372, 9.425], [0.182, 9.459, 6.32], [2.316, 7.725, 6.022], [6.136, 0.165, 7.989], [9.752, 8.157, 5.982], [8.655, 4.036, 7.546], [6.038, 0.501, 6.429], [2.162, 9.597, 10.641], [9.465, 2.635, 5.552], [1.789, 4.395, 11.049], [4.958, 1.707, 6.303], [1.26, 6.576, 5.603], [10.224, 6.617, 6.167], [3.768, 9.426, 10.584], [0.729, 5.462, 16.818], [4.405, 3.802, 12.392], [2.702, 7.738, 13.526], [5.891, 5.716, 7.271], [1.317, 1.88, 8.57], [0.708, 3.971, 7.074], [5.606, 1.162, 9.256], [5.427, 2.371, 14.852], [0.189, 0.71, 8.729], [9.818, 6.382, 7.739], [8.569, 0.071, 13.06], [0.458, 9.828, 7.895], [9.933, 0.17, 5.604], [5.74, 3.689, 11.598], [9.016, 1.282, 6.32], [4.303, 5.444, 13.005], [6.062, 6.858, 6.097], [10.493, 0.488, 10.324], [9.345, 1.273, 7.941], [4.539, 5.926, 8.162], [3.858, 7.898, 9.96], [2.402, 7.455, 7.632], [10.248, 9.065, 14.481], [9.585, 5.311, 5.429], [0.84, 10.069, 11.38], [4.748, 2.926, 16.263], [4.741, 8.423, 7.683], [4.432, 9.372, 12.081], [9.363, 9.184, 13.132], [5.104, 2.772, 8.785], [8.5, 6.415, 13.622], [5.697, 9.625, 5.606], [1.774, 3.389, 8.14], [3.027, 3.495, 11.612], [5.662, 4.224, 6.671], [2.35, 0.268, 15.089], [3.788, 7.325, 8.439], [4.372, 0.211, 9.817], [4.346, 4.43, 22.234], [7.846, 9.682, 22.253], [6.095, 1.765, 21.138], [7.846, 0.65, 20.86], [2.397, 7.166, 18.959], [0.597, 0.127, 17.452], [6.097, 8.388, 22.622], [4.346, 3.176, 20.65], [7.849, 8.431, 20.667], [7.573, 7.216, 17.06], [7.694, 2.227, 16.774], [6.093, 5.577, 22.667], [6.092, 0.331, 22.674], [5.245, 5.493, 15.467], [6.08, 1.949, 18.845], [2.514, 6.361, 17.135], [4.38, 8.845, 18.574], [5.951, 6.076, 17.428], [6.019, 7.303, 19.053], [4.346, 0.649, 20.852], [1.62, 8.957, 14.792], [9.299, 6.035, 17.057], [4.345, 9.684, 22.249], [0.845, 0.65, 20.853], [0.845, 4.431, 22.24], [7.988, 3.334, 18.59], [4.348, 8.429, 20.666], [6.313, 0.614, 17.17], [7.844, 4.429, 22.238], [5.283, 7.753, 13.89], [2.595, 0.334, 22.67], [5.805, 0.815, 15.024], [6.15, 9.812, 18.797], [3.914, 4.915, 17.593], [2.597, 7.019, 21.147], [9.592, 3.138, 22.613], [9.256, 4.748, 18.546], [2.72, 4.994, 15.337], [4.529, 3.253, 18.602], [0.79, 8.843, 18.597], [9.598, 8.39, 22.623], [7.859, 8.692, 18.5], [7.669, 4.703, 16.531], [9.516, 9.798, 19.049], [7.846, 5.905, 20.854], [9.595, 1.768, 21.142], [7.806, 9.927, 16.904], [9.597, 7.021, 21.148], [2.597, 5.578, 22.668], [2.997, 1.991, 18.89], [1.313, 2.603, 13.915], [9.732, 7.392, 18.563], [1.575, 8.152, 16.58], [2.597, 3.138, 22.605], [0.841, 3.177, 20.656], [9.596, 0.333, 22.674], [2.596, 1.767, 21.136], [7.845, 3.178, 20.653], [9.373, 1.894, 18.966], [9.595, 5.578, 22.668], [0.847, 5.902, 20.854], [4.348, 7.47, 17.064], [0.846, 8.428, 20.666], [1.05, 3.805, 15.455], [0.845, 9.684, 22.249], [6.096, 7.02, 21.146], [6.094, 3.136, 22.607], [2.476, 0.831, 17.3], [6.2, 4.527, 18.702], [9.462, 3.345, 15.05], [4.347, 5.903, 20.849], [2.596, 8.39, 22.62], [2.584, 9.79, 18.809], [6.456, 9.831, 13.371], [6.833, 3.138, 14.491], [6.992, 5.802, 13.589], [1.835, 1.197, 13.901], [1.755, 2.589, 16.678], [9.319, 6.309, 14.979], [9.875, 0.617, 18.323], [6.889, 2.789, 11.151], [4.09, 8.316, 13.118], [9.786, 2.03, 12.938], [2.792, 6.278, 12.871], [1.205, 0.344, 12.751], [4.069, 4.461, 15.953], [1.917, 5.808, 11.781], [0.294, 3.777, 11.382]]}, "structure_after_r2SCAN": {"cell_angstrom": [10.5, 10.5, 28.0], "elements": "Si O O O O O Si Si Si O O Si O O O O Si O Si O O Si Si O O O Si O O Si O O Si Si O Si O Si O O Si Si Si O O O O O Si O O O O O O O O O Si O O O Si O Si O Si O O O Si O Hf Hf Hf O O O O O O O O O O O O Hf Hf Hf O O Hf Hf Hf O Hf Hf O Hf Hf O O O O O Hf O O O Hf Hf O Hf O O O Hf O Hf O O O O O O O O Hf O O O O O O Hf Hf Hf O Hf O O O O O Ca O O Be O O Be Be Be Ca Be O Be O O", "tags": "1110001011101001010110000001010001111000110010010101001010110110100101012222112221122111111211222121212111221111211122122111122222122121222111221111111111111111", "positions_angstrom": [[9.252, 4.333, 11.216], [9.017, 5.247, 9.927], [6.636, 1.308, 10.399], [1.648, 9.165, 5.704], [3.771, 7.743, 5.326], [7.476, 1.032, 5.967], [5.369, 5.851, 13.803], [8.667, 5.42, 8.38], [7.721, 3.02, 15.421], [10.18, 8.665, 11.533], [4.152, 2.474, 13.422], [5.131, 8.196, 6.113], [8.072, 7.657, 12.904], [7.151, 5.95, 8.26], [3.136, 3.356, 7.269], [9.297, 5.319, 12.488], [9.757, 3.975, 6.357], [8.243, 3.115, 11.435], [4.71, 3.02, 7.241], [3.971, 10.288, 16.983], [1.831, 4.414, 9.4], [0.182, 9.459, 6.32], [2.316, 7.725, 6.022], [6.136, 0.165, 7.989], [9.752, 8.157, 5.982], [8.655, 4.036, 7.546], [6.038, 0.501, 6.429], [2.066, 9.511, 10.426], [9.465, 2.635, 5.552], [1.684, 4.235, 11.023], [4.958, 1.707, 6.303], [1.26, 6.576, 5.603], [10.224, 6.617, 6.167], [3.681, 9.366, 10.577], [0.441, 5.155, 16.614], [4.278, 3.557, 12.189], [2.557, 7.439, 13.606], [5.891, 5.716, 7.271], [1.317, 1.88, 8.57], [0.708, 3.971, 7.074], [5.562, 1.114, 9.249], [5.128, 2.124, 14.648], [0.189, 0.71, 8.729], [9.818, 6.382, 7.739], [8.365, -0.257, 12.813], [0.458, 9.828, 7.895], [9.933, 0.17, 5.604], [5.642, 3.516, 11.451], [9.016, 1.282, 6.32], [4.204, 5.124, 12.861], [6.062, 6.858, 6.097], [10.44, 0.468, 10.326], [9.345, 1.273, 7.941], [4.539, 5.926, 8.162], [3.862, 7.848, 9.966], [2.402, 7.455, 7.632], [10.051, 8.697, 14.159], [9.585, 5.311, 5.429], [0.74, 9.848, 11.225], [4.408, 2.746, 16.005], [4.741, 8.423, 7.683], [4.153, 9.24, 12.136], [9.172, 8.864, 12.819], [5.104, 2.772, 8.785], [8.352, 6.135, 13.506], [5.697, 9.625, 5.606], [1.774, 3.389, 8.14], [2.926, 3.252, 11.376], [5.662, 4.224, 6.671], [2.073, 0.112, 14.987], [3.788, 7.325, 8.439], [4.337, 0.151, 9.84], [3.924, 4.248, 21.999], [7.424, 9.5, 22.017], [5.674, 1.584, 20.902], [7.424, 0.468, 20.624], [1.983, 6.976, 18.735], [0.198, 0.022, 17.248], [5.676, 8.206, 22.386], [3.925, 2.995, 20.414], [7.428, 8.25, 20.432], [7.23, 6.862, 16.905], [7.416, 1.873, 16.562], [5.672, 5.395, 22.431], [5.671, 0.149, 22.438], [4.989, 5.27, 15.273], [5.668, 1.793, 18.598], [2.106, 6.232, 16.947], [3.99, 8.702, 18.368], [5.521, 5.909, 17.228], [5.595, 7.155, 18.82], [3.924, 0.468, 20.617], [1.402, 8.786, 14.567], [9.009, 5.751, 16.971], [3.924, 9.502, 22.014], [0.424, 0.469, 20.618], [0.424, 4.249, 22.004], [7.594, 3.14, 18.346], [3.926, 8.247, 20.43], [5.932, 0.382, 16.966], [7.422, 4.248, 22.002], [5.176, 7.443, 13.646], [2.174, 0.152, 22.435], [5.457, 0.566, 14.869], [5.789, 9.644, 18.62], [3.47, 4.714, 17.251], [2.176, 6.838, 20.911], [9.17, 2.956, 22.377], [8.875, 4.55, 18.511], [2.403, 4.897, 14.82], [4.114, 3.084, 18.351], [0.371, 8.702, 18.366], [9.177, 8.208, 22.387], [7.44, 8.44, 18.249], [7.498, 4.315, 16.383], [9.046, 9.622, 18.72], [7.425, 5.723, 20.619], [9.173, 1.586, 20.906], [7.244, 9.524, 16.556], [9.176, 6.839, 20.912], [2.176, 5.396, 22.432], [2.578, 1.845, 18.664], [1.054, 2.338, 13.631], [9.364, 7.196, 18.392], [1.153, 7.994, 16.381], [2.175, 2.956, 22.37], [0.419, 2.996, 20.42], [9.175, 0.151, 22.439], [2.174, 1.585, 20.9], [7.424, 2.996, 20.417], [8.977, 1.721, 18.752], [9.174, 5.396, 22.432], [0.426, 5.721, 20.618], [3.946, 7.308, 16.852], [0.424, 8.246, 20.43], [0.708, 3.599, 15.112], [0.424, 9.503, 22.013], [5.675, 6.838, 20.91], [5.673, 2.954, 22.371], [2.08, 0.682, 17.085], [5.771, 4.356, 18.453], [9.202, 2.99, 14.794], [3.925, 5.721, 20.613], [2.174, 8.208, 22.384], [2.173, 9.608, 18.588], [6.29, 9.502, 13.403], [6.561, 2.842, 14.308], [6.877, 5.462, 13.463], [1.65, 0.969, 13.739], [1.502, 2.481, 16.364], [9.065, 6.09, 14.919], [9.466, 0.464, 18.089], [6.814, 2.668, 11.054], [3.882, 8.007, 13.028], [9.575, 1.698, 12.603], [2.519, 5.746, 13.333], [1.119, -0.078, 12.694], [3.727, 4.306, 15.656], [1.755, 5.465, 12.012], [0.192, 3.547, 11.18]]}, "run_times": ["melt and quench of 2 cells with the learned potential PET-MAD, 64 runs (160 atoms): 3,147 to 11,234 s each on 4 vCPUs (AMD EPYC, Intel Xeon).", "r²SCAN relaxation, 128 runs (160 atoms): 100 to 1,109 s each on 16 vCPUs (AMD EPYC, Intel Xeon).", "HSE06 single point, 4 runs (160 atoms): 388 to 697 s each on 16 vCPUs (AMD EPYC, Intel Xeon)."]}